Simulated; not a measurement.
{"formula": "LiReO2F4", "space_group": "P-42_1m", "property": "phonon spectrum", "method": {"name": "harmonic phonons by finite displacements in r²SCAN+rVV10", "program": "Our DFT code for the forces and phonopy 4.13 for the interpolation, with our own scripts for the force constants and sums", "known_error": "In our tests of r²SCAN, 11 of 136 crystals with a measured structure had an imaginary mode, and in 7 crystals whose lowest mode was at 20i to 73i cm⁻¹, VASP's lay within 9 cm⁻¹ of it."}, "notes": ["The force constants are from frozen waves at 8 distinct wavevectors, on a superlattice that is at least 13 Å across.", "The LO–TO splitting is from Born charges and ε∞ found by perturbation theory in our DFT code with r²SCAN.", "The zone's boundary is listed only where a wave doubles the cell.", "The dispersion's lines are in the reciprocal axes of the conventional cell, and run from Γ up to the wave that doubles the primitive cell. A point with * is interpolated, which is least sure for the lowest branches, and can make a real mode imaginary. At ζ = 0 the longitudinal modes have their shift for that direction.", "A negative frequency is an imaginary one.", "The values leave out spin–orbit coupling.", "The remaining notes are on the crystal's structure and ground state.", "The gap of a halide in r²SCAN+rVV10 is typically 25 to 35% too narrow, by our tests.", "With spin–orbit coupling a gap in r²SCAN+rVV10 is usually too narrow, so it needn't be nearer the real one than the gap without."], "caution": "Some of these results are doubtful; see the notes after them.", "values": {"has_imaginary_modes": true, "most_imaginary_frequency_cm-1": -29, "most_imaginary_at": "Γ", "highest_frequency_cm-1": 1064, "optical_frequencies_at_gamma_cm-1": [-29, 59, 59, 82, 91, 129, 129, 156, 156, 177, 216, 216, 222, 239, 239, 252, 252, 252, 270, 270, 272, 328, 328, 340, 340, 348, 351, 357, 357, 394, 397, 412, 452, 452, 455, 483, 518, 625, 625, 652, 670, 1017, 1017, 1049, 1064], "frequencies_at_zone_boundary_cm-1": {"Z": [33, 33, 35, 45, 45, 45, 56, 78, 141, 141, 148, 148, 197, 206, 215, 215, 238, 238, 253, 253, 253, 270, 270, 276, 328, 328, 341, 345, 347, 348, 357, 357, 395, 402, 412, 452, 452, 457, 518, 571, 625, 625, 671, 675, 1016, 1016, 1064, 1064], "X": [50, 50, 70, 70, 83, 83, 105, 105, 109, 109, 153, 153, 192, 192, 217, 217, 233, 233, 257, 257, 265, 265, 291, 291, 330, 330, 333, 333, 355, 355, 371, 371, 398, 398, 422, 422, 466, 466, 497, 497, 652, 652, 656, 656, 1026, 1026, 1054, 1054], "R": [51, 51, 62, 62, 90, 90, 100, 100, 110, 110, 162, 162, 185, 185, 219, 219, 236, 236, 254, 254, 264, 264, 290, 290, 327, 327, 334, 334, 354, 354, 371, 371, 402, 402, 422, 422, 464, 464, 497, 497, 649, 649, 658, 658, 1024, 1024, 1055, 1055], "M": [68, 68, 80, 80, 82, 82, 94, 94, 143, 143, 144, 144, 185, 185, 190, 190, 232, 232, 245, 245, 262, 262, 296, 296, 318, 318, 346, 346, 349, 349, 376, 376, 395, 395, 420, 420, 470, 470, 500, 500, 633, 633, 667, 667, 1023, 1023, 1054, 1054], "A": [68, 68, 80, 80, 83, 83, 94, 94, 140, 140, 143, 143, 188, 188, 190, 190, 233, 233, 244, 244, 265, 265, 294, 294, 318, 318, 344, 344, 346, 346, 380, 380, 395, 395, 421, 421, 470, 470, 500, 500, 633, 633, 667, 667, 1023, 1023, 1054, 1054]}, "dispersion_cm-1": {"(ζ, 0, 0)": {"ζ = 0": [-29, 0, 0, 0, 59, 59, 82, 91, 129, 130, 156, 159, 177, 216, 222, 223, 239, 242, 252, 252, 266, 270, 272, 321, 328, 329, 340, 340, 348, 351, 357, 373, 394, 397, 412, 452, 455, 474, 483, 518, 625, 652, 663, 670, 1017, 1035, 1049, 1064], "ζ = 1/4*": [32, 37, 44, 60, 72, 74, 85, 93, 116, 130, 148, 153, 188, 210, 222, 227, 234, 235, 251, 251, 258, 270, 282, 306, 326, 331, 337, 338, 351, 354, 364, 372, 397, 398, 414, 442, 461, 471, 477, 514, 637, 655, 660, 665, 1021, 1032, 1050, 1060], "ζ = 1/2": [50, 50, 70, 70, 83, 83, 105, 105, 109, 109, 153, 153, 192, 192, 217, 217, 233, 233, 257, 257, 265, 265, 291, 291, 330, 330, 333, 333, 355, 355, 371, 371, 398, 398, 422, 422, 466, 466, 497, 497, 652, 652, 656, 656, 1026, 1026, 1054, 1054]}, "(ζ, ζ, 0)": {"ζ = 0": [-29, 0, 0, 0, 59, 59, 82, 91, 129, 130, 156, 159, 177, 216, 222, 223, 239, 242, 252, 252, 266, 270, 272, 321, 328, 329, 340, 340, 348, 351, 357, 373, 394, 397, 412, 452, 455, 474, 483, 518, 625, 652, 663, 670, 1017, 1035, 1049, 1064], "ζ = 1/4": [47, 51, 69, 70, 74, 82, 91, 107, 113, 115, 142, 154, 189, 205, 213, 220, 226, 235, 246, 258, 261, 276, 277, 292, 330, 332, 333, 342, 346, 357, 369, 373, 396, 400, 415, 433, 461, 469, 489, 509, 629, 648, 663, 674, 1020, 1030, 1052, 1058], "ζ = 1/2": [68, 68, 80, 80, 82, 82, 94, 94, 143, 143, 144, 144, 185, 185, 190, 190, 232, 232, 245, 245, 262, 262, 296, 296, 318, 318, 346, 346, 349, 349, 376, 376, 395, 395, 420, 420, 470, 470, 500, 500, 633, 633, 667, 667, 1023, 1023, 1054, 1054]}, "(0, 0, ζ)": {"ζ = 0": [-29, 0, 0, 0, 59, 59, 82, 91, 129, 129, 156, 156, 177, 216, 216, 222, 239, 239, 252, 252, 252, 270, 270, 277, 328, 328, 340, 341, 348, 351, 357, 357, 394, 402, 412, 452, 452, 458, 518, 571, 625, 625, 670, 675, 1017, 1017, 1064, 1064], "ζ = 1/4*": [-10, 20, 20, 29, 54, 54, 72, 86, 134, 134, 154, 154, 184, 215, 215, 216, 239, 239, 253, 253, 253, 270, 270, 276, 328, 328, 341, 341, 348, 349, 357, 357, 395, 402, 412, 452, 452, 457, 518, 571, 625, 625, 670, 675, 1017, 1017, 1064, 1064], "ζ = 1/2": [33, 33, 35, 45, 45, 45, 56, 78, 141, 141, 148, 148, 197, 206, 215, 215, 238, 238, 253, 253, 253, 270, 270, 276, 328, 328, 341, 345, 347, 348, 357, 357, 395, 402, 412, 452, 452, 457, 518, 571, 625, 625, 671, 675, 1016, 1016, 1064, 1064]}}, "density_of_states": {"bin_width_cm-1": 100, "percent_of_modes": [15, 14, 21, 20, 12, 2, 8, 0, 0, 0, 8], "percent_imaginary": 0.1}, "mean_frequency_cm-1": null, "zero_point_energy_meV_per_atom": null, "vibrational_entropy_J_per_K_mol_atoms": null, "isochoric_heat_capacity_J_per_K_mol_atoms": null}, "structure": {"cell": {"a": 4.644, "c": 8.763}, "sites": [["Li", "2c", 0, 0.5, 0.0801], ["Re", "2c", 0, 0.5, 0.7219], ["O", "4e", 0.2, 0.7, 0.6023], ["F", "4e", 0.1885, 0.6885, 0.9047], ["F", "4e", 0.2195, 0.7195, 0.2402]], "relaxed_in": "r²SCAN+rVV10", "starting_structure": "a measured one from the Crystallography Open Database"}, "ground_state": {"method": "r²SCAN+rVV10", "program": "our DFT code", "energy_above_hull_meV_per_atom": 0, "magnetic_order": "none"}, "notes_on_the_results": {"notes": ["There are imaginary modes at 1 of the 8 wavevectors that were calculated. The lowest calculated mode is 29i cm⁻¹ at Γ. It has 69% of its kinetic energy on F and 31% on O, and moves the atoms mostly perpendicular to c. F moves furthest. So the crystal would distort at 0 K, unless zero-point motion prevents it. Heat can make such a structure stable, which harmonic phonons can't show.", "The optical frequencies at Γ are without the shift of the longitudinal modes, which takes none above the highest.", "The sums over the modes don't count as values, since they need every mode to be real. With every imaginary mode taken as a real one of the same size, the sums over the zone give a mean frequency of 357 cm⁻¹, a zero-point energy of 66.4 meV per atom, and at 298 K an entropy of 22.2 and a heat capacity of 19.2 J/(K·mol of atoms). The lowest gap in the spectrum runs from 163 to 177 cm⁻¹."]}, "run_times": {"this_property": ["Our DFT code, r²SCAN+rVV10 single point, 19 runs (16 atoms, 64 k-points): 12 to 20 s each on 4 vCPUs (AMD EPYC), summing to 4.9 min.", "Our DFT code, r²SCAN+rVV10 single point, 79 runs: from 8 s (32 atoms, 32 k-points) to 48 s (64 atoms, 16 k-points) on 16 vCPUs, summing to 26 min.", "Our DFT code, r²SCAN DFPT permittivity and Born charges with their ground state (16 atoms, 75 k-points, further k-points of its own for the field's response): 13 s on 16 vCPUs (AMD EPYC).", "phonopy, phonon spectrum and thermal properties from given force constants (16 atoms): 2 s on 4 vCPUs (AMD EPYC).", "phonopy, phonon density of states from given force constants (16 atoms): 3 s on 4 vCPUs (AMD EPYC).", "phonopy, phonon dispersion from given force constants (16 atoms): 2 s on 4 vCPUs (AMD EPYC).", "Together these used 7.3 vCPU-hours."]}}